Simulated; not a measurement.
{"property": "binding energies and charge levels of a defect pair", "host": "silicon", "formula": "Si", "space_group": "Fd-3m", "defect": "B on a site of Si next to Sb on a site of Si", "symbol": "B_Si–Sb_Si", "method": "The defects' values and the gaps are calculated by DFT, and not measured. The main ones are the hybrid HSE06's, with r²SCAN's beside them where those were obtained. The program is the DFT code, a plane-wave PAW code, at 420 eV, with one mean-value k-point in each supercell. In every functional the cell is held at r²SCAN's lattice, and the host's sites and the distances between them are r²SCAN's. At each charge r²SCAN relaxed many starts in the small cell (sites, bonds made or broken, spins and random moves), and the best of those in the main cell. HSE06 then relaxed the best few at the charges that might be stable, with further starts where a carrier might settle on one atom. In the main cell the lowest states' energies add r²SCAN's change from that k-point to a 2×2×2 mesh. Charged cells have Kumagai and Oba's correction (Phys. Rev. B 89, 195205), by our own code, with the static permittivity. Band edges are the perfect crystal's in the same functional, a hybrid's from a coarse mesh plus r²SCAN's change to a fine one, and they aren't shifted to the measured gap. As a check of the size, r²SCAN's lowest structures were relaxed again in the large cell. There is no spin–orbit coupling, dispersion term or vibrational energy. Each run's spin is collinear and fixed. Open shells with no net spin were tried only on dangling bonds in a covalent crystal, or where some moments had turned over by themselves. Holes on separate anions were mostly tried only with parallel spins, so their net spin is undecided.", "known_error": "Against 60 measured levels of pairs, most of them in Si and none a deep one in an oxide, this method's HSE06 missed by 0.09 eV on average and by at most 0.42, so close levels or spins may be in the wrong order, and 14 of the 60 came out metastable or at or beyond a band's edge. Against 18 measured binding energies HSE06 missed by 0.21 eV on average and by at most 0.74, nearly always binding too strongly. Other functionals' values weren't checked against measurements. Levels in wide-gap oxides and nitrides are probably less sure, since they move with the share of exact exchange. The large cell moved about 95% of r²SCAN's levels and bindings by 0.09 eV or less, though it tends to move a layered host's further. Searching 61 defects again, with three times the random moves, found a lower state in HSE06 for 5 of them, by 0.2 to 0.5 eV, and at 7 of 183 stable charges.", "definitions": "The two parts are nearest neighbours of their kinds of site, and an interstitial lies beside its partner or on an atom beside it. A binding energy is the separate parts' energy less the pair's, so it's positive where they attract. At a fixed charge the parts share it in the cheapest way that their counted states allow, which may leave a hole (h⁺) or an electron (e⁻) to the crystal. At a given Fermi level each has its own stable charge, and electrons come and go at that level. A neutral defect is the lowest of its neutral state and its charged ones with their carriers given to the crystal, at the band's edge or self-trapped. Each charge has the lowest sites, shape and spin that were found for it, so a level may join states on unlike sites. Levels are thermodynamic. Stable charges, structures and unlabelled values are HSE06's. A level at or just beyond an edge is of a localised state, and may lie inside the real gap, above all where HSE06's is too narrow. Another functional's values are for the same charges, from its own valence band, and may lie outside its own gap. They're left out where no such state was obtained in it, or its lowest isn't counted. A state isn't counted if a carrier has over 30% of its weight spread on the far half of the atoms, so shallow, hydrogen-like levels are missing, and such a donor or acceptor shows as charged across the gap. Nor is one in which the host breaks down at an extreme charge, by joining its anions with more holes than the parts bring or by further atoms leaving their sites, though most that have a milder charge's shape do count, as do most pairs with v_O at +2. Such states weren't searched in full. A state's energy is its cell's less the perfect cell's, with its electrons exchanged at the valence band's top and no reservoir for its atoms. Its nearest atoms are in Å from its middle. An atom's moment is the spin in its share of the cell, which can be a neighbour's dangling bond's. A small v is a vacancy.", "notes_with_values_in_HSE06_unless_they_name_another_method": [], "band_gap_eV": {"HSE06": 1.14, "r2SCAN": 0.77}, "binding_energies": {"at_fixed_charge": [{"reaction": "B_Si(-1) + Sb_Si(+1) → B_Si–Sb_Si(0)", "binding_eV": {"HSE06": 0.56, "r2SCAN": 0.56, "r2SCAN_in_the_large_cell": 0.54}}], "by_fermi_level_in_HSE06": [{"fermi_level": "the valence band's top", "reaction": "B_Si(-1) + Sb_Si(+1) → B_Si–Sb_Si(0)", "binding_eV": {"HSE06": 0.56}}, {"fermi_level": "mid-gap", "reaction": "B_Si(-1) + Sb_Si(+1) → B_Si–Sb_Si(0)", "binding_eV": {"HSE06": 0.56}}, {"fermi_level": "the conduction band's bottom", "reaction": "B_Si(-1) + Sb_Si(+1) → B_Si–Sb_Si(0)", "binding_eV": {"HSE06": 0.56}}], "between_neutral_defects_in_HSE06": {"binding_eV": {"HSE06": 1.71}, "with_their_carriers_in_the_crystal": ["B_Si(-1)", "Sb_Si(+1)"]}, "further_apart_in_r2SCAN": {"charge": 0, "about": "Some pairings beyond nearest neighbours, on the nearest pair's kinds of site, each relaxed once at its spin, with no search. A negative energy means that it's bound more strongly.", "pairings": [{"sites_apart_Å": 3.85, "energy_above_the_nearest_pair_eV": {"r2SCAN": 0.16}}, {"sites_apart_Å": 4.52, "energy_above_the_nearest_pair_eV": {"r2SCAN": 0.27}}, {"sites_apart_Å": 5.45, "energy_above_the_nearest_pair_eV": {"r2SCAN": 0.29}}]}}, "stable_charges_in_HSE06": [0], "charge_transition_levels": [], "parts_alone": {"B_Si": {"stable_charges_in_HSE06": [-1], "charge_transition_levels": []}, "Sb_Si": {"stable_charges_in_HSE06": [1], "charge_transition_levels": []}}, "states": [{"method": "HSE06, with r²SCAN's change to the finer mesh in its energy", "charge": 0, "stable_for_fermi_levels_eV": [0.0, 1.14], "net_spin_μB": 0, "structure": "One Sb lies on a 4-fold site of Si, with 1 B at 2.30 Å and 3 Si at 2.57 Å. One B lies on a 4-fold site of Si, with 3 Si at 2.07 Å and 1 Sb at 2.30 Å. Those two atoms are 2.30 Å apart.", "energy_eV": {"HSE06": -5371.372}, "of_which_Kumagai_Oba_correction_eV": 0, "nearest_atoms": ["Sb -0.66 -0.66 0.66", "B 0.66 0.66 -0.66", "Si -0.64 1.81 -1.81", "Si 1.81 -0.64 -1.81", "Si 1.81 1.81 0.64", "Si -2.23 -2.23 -0.65", "Si -2.23 0.65 2.23", "Si 0.65 -2.23 2.23"]}], "search": {"charges_tried": [-2, -1, 0, 1, 2], "r2SCAN_relaxations_in_the_small_cell": 190, "r2SCAN_relaxations_in_the_main_cell": 5, "HSE06_relaxations": 1}, "host_crystal": {"lattice": "relaxed in r²SCAN", "primitive_cell_Å": ["0.0000 2.7221 -2.7221", "-2.7221 -2.7221 0.0000", "0.0000 2.7221 2.7221"], "atoms_Å": ["Si -2.0415 0.6805 -2.0416", "Si -0.6805 2.0416 2.0416"], "static_permittivity_in_r2SCAN_xx_yy_zz": [11.7, 11.7, 11.7], "supercells": {"small": {"atoms": 64, "nearest_image_Å": 10.9}, "main": {"atoms": 216, "nearest_image_Å": 16.3, "matrix": [[-3, -6, -3], [-3, 0, 3], [-3, 0, -3]], "k_point": [0.23, -0.23, -0.25]}, "large": {"atoms": 512, "nearest_image_Å": 21.8}}}, "run_times": ["search of many r²SCAN relaxations, four at a time, in the small cell, 9 runs (64 atoms): 256 to 1,058 s each on 16 vCPUs (AMD EPYC).", "r²SCAN relaxation, in the main cell, 9 runs: 70 to 191 s each on 8 vCPUs (AMD EPYC).", "HSE06 band edges, in the primitive cell (2 atoms): 7 s on 32 vCPUs (AMD EPYC).", "r²SCAN band edges, in the primitive cell, 2 runs (2 atoms): 6 to 14 s each on 32 vCPUs (AMD EPYC).", "HSE06 relaxation, in the main cell, 2 runs: 7 to 8 s each on one H100.", "r²SCAN single point, in the main cell on 2×2×2 k-points, 6 runs: 87 to 138 s each on 16 vCPUs (AMD EPYC).", "r²SCAN single point, in the main cell: 83 s on 8 vCPUs (AMD EPYC).", "r²SCAN relaxation, in the large cell: 113 s on 32 vCPUs (AMD EPYC).", "r²SCAN relaxation, in the large cell: 10 s on one H100."]}